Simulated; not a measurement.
{"formula": "Al7BN8", "space_group": "Cm", "property": "a dopant's or impurity's charge states, levels and formation energy", "of": {"defect": "Zr on B's site"}, "series": ["Guests on B's site in Al7BN8 (Cm)", "Zr on B's site in different crystals"], "results": {"r²SCAN": {"method": {"name": "r²SCAN supercell at one k-point, searched from several starting structures in PBEsol, corrected for its size, and set against HSE06's band edges, with the energies of the states that are stable or nearly so from a larger supercell of 240 atoms", "program": "VASP 6.6.1 for the supercells and the alignment of the band edges, and our DFT code for the host's permittivities, gap in HSE06 and competing phases, with our own scripts for the search, the relaxations and the size correction", "known_error": "As it's run here, against 33 measured levels of 4d and 5d metals on a site (21 in Si or Ge), this method was 0.18 eV off on average, or 14% of the gap (35% at worst), and mostly too high, where guessing mid-gap is 26% off. Any that it didn't find in the gap (5) count as at its edge. That passed our mark. As it's run here, 16 levels of single donors were 0.12 eV from measured ones on average, or 39% of their mean depth. It gave no value for 4 more, which may be the harder ones. The tests of the method as it's run here weren't blind: the calculation, and our rules for which values count, were refined after results on those cases had been seen, though nothing was fitted to them. With earlier builds and no larger supercell, a blind test missed our pass mark on 20 donors, whose depths were 0.15 eV from measured ones on average (75% of the mean depth). Formation energies were checked only for 8 interstitial 3d metals in Si, and were 0.43 eV (16%) from measured ones on average, and mostly too low.", "formation_energies": "They are VASP's, all lowered by 0.02 eV, which is our DFT code's difference from it on single points at a charge of +1, each with its own elements. That is because VASP's PAW files here are lighter."}, "values": {"host_band_gap_in_HSE06_eV": 5.08, "stable_charges": [1, 0, -1], "transition_levels": [{"charges": "+1/0", "above_valence_band_eV": 4.24, "below_conduction_band_eV": 0.84}, {"charges": "0/-1", "above_valence_band_eV": 5.04, "below_conduction_band_eV": 0.05}], "formation_energy_with_fermi_level_at_valence_band_top_eV": {"+1": -3.79, "0": 0.46, "-1": 5.49, "-2": 10.7, "-3": 16.15}, "formation_energy_with_fermi_level_in_mid_gap_eV": -1.24, "growth_for_these_energies": {"favours_the_defect": "most", "chemical_potentials_from_elements_at_0_K_eV": {"Zr": -1.84, "B": -0.68}, "in_equilibrium_with": ["the phases into which the crystal would decompose, in its place", "solid BN from the Materials Project", "solid ZrN from our own calculations"]}, "unpaired_electrons": {"+1": 0, "0": 1, "-1": 0}, "capture_of_a_carrier": {"charge_before": 0, "captures": "hole", "zero_phonon_line_eV": 4.24, "relaxation_energy_eV": 0.82, "mean_phonon_energy_meV": 80, "huang_rhys_factor": 10.3, "classical_barrier_to_nonradiative_capture_eV": 3.58, "emission_peak_if_radiative_eV": 3.42, "emission_width_at_300_K_eV": 0.63}}, "bader_charges": {"method": "Bader's partition of r²SCAN's density in our DFT code, on VASP's structures and spins, in units of e. They are usually much smaller than formal charges.", "doubt": "For this defect, or for many in silicon, our DFT code warned of the partition, or left some electrons in basins without a nucleus. So all these charges may be far off.", "by_the_cell's_charge": {"+1": {"guest": 2.34, "atom_that_it_replaces": 2.16, "nearest_neighbours": [{"element": "N", "count": 4, "mean_charge": -2.27, "in_the_perfect_crystal": -2.41}]}, "0": {"guest": 1.96, "atom_that_it_replaces": 2.16, "nearest_neighbours": [{"element": "N", "count": 4, "mean_charge": -2.35, "in_the_perfect_crystal": -2.41}]}, "−1": {"guest": 2.29, "atom_that_it_replaces": 2.16, "nearest_neighbours": [{"element": "N", "count": 4, "mean_charge": -2.3, "in_the_perfect_crystal": -2.41}]}}}, "second_code": {"method": "Our DFT code repeated the stable states in r²SCAN as single points on VASP's structures and spins, with its own PAW files and its own energies of the elements. It then searched each for a lower electronic state, with the spin free and the atoms held. The structures, the band edges, any change in a larger supercell and any hydrogen-like estimate are taken from the first calculation, so those aren't checked.", "levels_above_valence_band": {"(+1/0)": {"VASP_eV": 4.24, "dft_eV": 4.24, "difference_as_percent_of_the_gap": -0.1}, "(0/−1)": {"VASP_eV": 5.04, "dft_eV": 5.02, "difference_as_percent_of_the_gap": -0.3}}, "formation_energy_from_the_elements_in_mid_gap": {"VASP_eV": -2.39, "dft_eV": -2.41, "difference_as_percent": -0.7}, "search_by_charge": {"+1": "It found no state more than 0.05 eV lower.", "0": "It found no state more than 0.05 eV lower.", "−1": "It found no state more than 0.05 eV lower."}}, "g0w0": {"method": "Our DFT code ran G₀W₀ from r²SCAN, without spin–orbit coupling, on the host's own cell, with a k-mesh of 3×3×3, and on the defect's closed shells, with the supercell's 96 sites and one k-point. A closed shell's quasiparticle gives the level with the atoms held, and our own code corrects that for the cell's size, taking its charge as a point. VASP's energy of the relaxation that follows is added where an electron leaves, and subtracted where one arrives. A level that takes several electrons at once is the mean of its steps. These levels weren't converged in the cell's size or checked against measurements, and a d or f level can depend strongly on the functional from which G₀W₀ starts.", "host's_gap_eV": 5.84, "levels": {"(+1/0)": {"r²SCAN's_level_as_percent_of_HSE06's_gap": 83, "G₀W₀'s_level_above_its_valence_band_eV": 4.54, "as_percent_of_its_gap": 78, "steps": [{"from_charge": 1, "to_charge": 0, "G₀W₀'s_level_with_the_atoms_held_eV": 5.33, "r²SCAN's_relaxation_energy_eV": 0.75, "change_in_a_larger_supercell_eV": -0.03}]}}}}, "HSE06": {"method": {"name": "HSE06 supercell at one k-point, with the atoms relaxed from where r²SCAN left them after a search in PBEsol, and corrected for its size, with r²SCAN's changes of energy in a larger supercell of 240 atoms", "program": "Our DFT code, after the semilocal runs in VASP 6.6.1, with our own scripts for the search, the relaxations and the size correction", "known_error": "As it's run here, against 33 measured levels of 4d and 5d metals on a site (21 in Si or Ge), this method was 0.12 eV off on average, or 10% of the gap (32% at worst), and mostly too high, where guessing mid-gap is 26% off. Any that it didn't find in the gap (6) count as at its edge. That passed our mark. As it's run here, 19 levels of single donors were 0.10 eV from measured ones on average, or 32% of their mean depth. It gave no value for 1 more, which may be the harder ones. The tests of the method as it's run here weren't blind: the calculation, and our rules for which values count, were refined after results on those cases had been seen, though nothing was fitted to them. With an earlier build of VASP, no larger supercell and the atoms held, a blind test missed our pass mark on 20 donors, whose depths were 0.13 eV from measured ones on average (59% of the mean depth)."}, "values": {"host_band_gap_eV": 5.04, "stable_charges": [1, 0, -1, -2], "transition_levels": [{"charges": "+1/0", "above_valence_band_eV": 4.08, "below_conduction_band_eV": 0.97}, {"charges": "0/-1", "above_valence_band_eV": 4.93, "below_conduction_band_eV": 0.12}, {"charges": "-1/-2", "above_valence_band_eV": 4.99, "below_conduction_band_eV": 0.05}], "capture_of_a_carrier": {"charge_before": 0, "captures": "hole", "zero_phonon_line_eV": 4.08, "relaxation_energy_eV": 0.78, "mean_phonon_energy_meV": 81, "huang_rhys_factor": 9.7, "classical_barrier_to_nonradiative_capture_eV": 3.47, "emission_peak_if_radiative_eV": 3.3, "emission_width_at_300_K_eV": 0.62}}}, "DD-RSH-CAM": {"method": {"name": "DD-RSH-CAM supercell at one k-point, with the atoms relaxed from where r²SCAN left them after a search in PBEsol, and corrected for its size, with r²SCAN's changes of energy in a larger supercell of 240 atoms", "program": "Our DFT code, after the semilocal runs in VASP 6.6.1, with our own scripts for the search, the relaxations and the size correction", "known_error": "As it's run here, against 31 measured levels of 4d and 5d metals on a site (21 in Si or Ge), this method was 0.17 eV off on average, or 13% of the gap (32% at worst), and mostly too high, where guessing mid-gap is 25% off. Any that it didn't find in the gap (6) count as at its edge. That passed our mark. It gave no value for 2 more. As it's run here, 20 levels of single donors were 0.15 eV from measured ones on average, or 50% of their mean depth, and mostly too deep. The tests of the method as it's run here weren't blind: the calculation, and our rules for which values count, were refined after results on those cases had been seen, though nothing was fitted to them. With an earlier build of VASP, no larger supercell and the atoms held, a blind test missed our pass mark on 17 donors, whose depths were 0.19 eV from measured ones on average (79% of the mean depth)."}, "values": {"host_band_gap_eV": 5.89, "stable_charges": [1, 0, -1, -2], "transition_levels": [{"charges": "+1/0", "above_valence_band_eV": 4.65, "below_conduction_band_eV": 1.25}, {"charges": "0/-1", "above_valence_band_eV": 5.56, "below_conduction_band_eV": 0.33}, {"charges": "-1/-2", "above_valence_band_eV": 5.57, "below_conduction_band_eV": 0.33}], "capture_of_a_carrier": {"charge_before": 0, "captures": "hole", "zero_phonon_line_eV": 4.65, "relaxation_energy_eV": 0.83, "mean_phonon_energy_meV": 82, "huang_rhys_factor": 10.1, "classical_barrier_to_nonradiative_capture_eV": 4.42, "emission_peak_if_radiative_eV": 3.82, "emission_width_at_300_K_eV": 0.64}}}}, "agreement": "The functionals r²SCAN, HSE06 and DD-RSH-CAM agree that this defect can turn positive (a donor level) or negative (an acceptor level), but not on its charges: in r²SCAN it is stable at a charge of +1, 0 and −1; in HSE06 and DD-RSH-CAM at +1, 0, −1 and −2. A level counts here however deep it is, and needn't dope the crystal. Of the levels that can be compared, (0/−1) differs most: r²SCAN, HSE06 and DD-RSH-CAM put it 99%, 98% and 94% of the way up their gaps, and differ by 5% of the gap. These results aren't independent: the hybrids start from r²SCAN's structures and spins, or from each other's, and try no other charge, and r²SCAN takes HSE06's band edges.", "formation_energy_from_the_elements_in_mid_gap": {"about": "The guest comes from its element at 0 K, and any atom that it replaces returns to its own, so no compound limits their chemical potentials. The Fermi level is in the middle of HSE06's gap, and each method has its own lowest charge there. The elements have r²SCAN's structures and magnetic orders in each method, but for weak moments and moves worth under 0.05 eV, and any change that r²SCAN found in a larger supercell is added in each. Unless it's noted otherwise, the r²SCAN and rev-vdW-DF2 values are VASP's, shifted by our DFT code's difference from it on single points in r²SCAN. The HSE06 value comes from the same code and supercells as its levels, with no dispersion forces. The rev-vdW-DF2 value comes from single points in VASP on r²SCAN's structures and spins, at each charge within 0.5 eV of the lowest in r²SCAN. HSE06's and rev-vdW-DF2's formation energies haven't been checked against measurements. HSE06's value rests on elemental Zr, and a hybrid is poorly suited to a metal with partly filled d bands.", "r²SCAN": {"program": "VASP, shifted towards our DFT code", "charge": 1, "energy_eV": -2.41}, "HSE06": {"program": "our DFT code", "charge": 1, "energy_eV": -2.37, "by_charge_with_fermi_level_at_valence_band_top_eV": {"+1": -4.89, "0": -0.82, "−1": 4.11, "−2": 9.1}}, "rev-vdW-DF2": {"program": "VASP, shifted towards our DFT code", "charge": 1, "energy_eV": -1.81}, "agreement": {"on_the_sign": "they agree", "spread_eV": 0.6, "spread_as_percent_of_the_mean_size": 27}}, "explaining_quantities": {"about": "These are for the first supercell, and the charges that came out stable, except those whose energy is only an estimate. Each functional relaxes from the last one's structure, and stops once it's predicted to gain under 8 meV more (16 in r²SCAN, after its first step), so distances may be a few hundredths of an Å off its own minimum, or still the last one's. One k-point can split bonds that should be equal, by as much as 6% for a soft centre in a narrow gap, and so a splitting of that size doesn't show a real distortion. A guest's move off its site may be false too. Orbitals are Kohn–Sham ones at the supercell's one k-point, which misses the band edges, and count from that functional's own valence-band top with no correction for the cell's charge, so they aren't transition levels. The nearest atoms needn't all be bonded.", "host_band_edges_on_r²SCAN's_structure_with_the_mean_potentials_aligned": {"r²SCAN": {"valence_band_top_eV": 0.0, "conduction_band_bottom_eV": 4.35}, "HSE06": {"valence_band_top_eV": -0.65, "conduction_band_bottom_eV": 4.43}}, "host_static_permittivity_in_r²SCAN_principal_values": [8.9, 9.5, 9.6], "r²SCAN": {"moments_and_shares": "within VASP's atomic spheres", "nearest_atoms_of_the_replaced_atom_Å": {"N": [1.63, 1.68, 1.71, 1.71]}, "by_charge": {"+1": {"nearest_atoms_Å": {"N": [2.05, 2.05, 2.05, 2.08]}, "guest_off_its_site_Å": 0.18, "largest_move_of_a_host_atom_Å": 0.4, "the_cell's_moment_μB": 0, "highest_filled_orbital": {"eV": -0.23, "percent_on_the_guest": 0}, "lowest_empty_orbital": {"eV": 4.08, "percent_on_the_guest": 78}}, "0": {"nearest_atoms_Å": {"N": [2.09, 2.09, 2.18, 2.24]}, "guest_off_its_site_Å": 0.34, "largest_move_of_a_host_atom_Å": 0.51, "the_cell's_moment_μB": 1, "moment_on_the_guest_μB": 0.56, "highest_filled_orbital": {"eV": 3.52, "percent_on_the_guest": 79}, "lowest_empty_orbital": {"eV": 4.3, "percent_on_the_guest": 80}}, "-1": {"nearest_atoms_Å": {"N": [2.06, 2.06, 2.06, 2.07]}, "guest_off_its_site_Å": 0.2, "largest_move_of_a_host_atom_Å": 0.43, "the_cell's_moment_μB": 0, "highest_filled_orbital": {"eV": 2.97, "percent_on_the_guest": 7}, "lowest_empty_orbital": {"eV": 4.18, "percent_on_the_guest": 77}}}}, "HSE06": {"moments_and_shares": "Hirshfeld's and Voronoi's, in our DFT code", "nearest_atoms_of_the_replaced_atom_Å": {"N": [1.63, 1.68, 1.71, 1.71]}, "by_charge": {"+1": {"nearest_atoms_Å": {"N": [2.05, 2.06, 2.06, 2.07]}, "guest_off_its_site_Å": 0.18, "largest_move_of_a_host_atom_Å": 0.42, "the_cell's_moment_μB": 0, "highest_filled_orbital": {"eV": -0.25, "percent_on_the_guest": 0}, "lowest_empty_orbital": {"eV": 4.92, "percent_on_the_guest": 45}}, "0": {"nearest_atoms_Å": {"N": [2.09, 2.1, 2.17, 2.23, 2.61]}, "guest_off_its_site_Å": 0.33, "largest_move_of_a_host_atom_Å": 0.52, "the_cell's_moment_μB": 1, "moment_on_the_guest_μB": 0.6, "highest_filled_orbital": {"eV": 3.67, "percent_on_the_guest": 54}, "lowest_empty_orbital": {"eV": 5.21, "percent_on_the_guest": 46}}, "-1": {"nearest_atoms_Å": {"N": [2.05, 2.05, 2.05, 2.06]}, "guest_off_its_site_Å": 0.2, "largest_move_of_a_host_atom_Å": 0.42, "the_cell's_moment_μB": 0, "highest_filled_orbital": {"eV": 3.19, "percent_on_the_guest": 2}, "lowest_empty_orbital": {"eV": 5.05, "percent_on_the_guest": 41}}, "-2": {"nearest_atoms_Å": {"N": [2.08, 2.1, 2.15, 2.23]}, "guest_off_its_site_Å": 0.32, "largest_move_of_a_host_atom_Å": 0.52, "the_cell's_moment_μB": 1, "moment_on_the_guest_μB": 0.6, "highest_filled_orbital": {"eV": 3.46, "percent_on_the_guest": 54}, "lowest_empty_orbital": {"eV": 5.0, "percent_on_the_guest": 45}}}}, "DD-RSH-CAM": {"moments_and_shares": "Hirshfeld's and Voronoi's, in our DFT code", "nearest_atoms_of_the_replaced_atom_Å": {"N": [1.63, 1.68, 1.71, 1.71]}, "by_charge": {"+1": {"nearest_atoms_Å": {"N": [2.05, 2.06, 2.06, 2.07]}, "guest_off_its_site_Å": 0.18, "largest_move_of_a_host_atom_Å": 0.41, "the_cell's_moment_μB": 0, "highest_filled_orbital": {"eV": -0.26, "percent_on_the_guest": 0}, "lowest_empty_orbital": {"eV": 5.91, "percent_on_the_guest": 43}}, "0": {"nearest_atoms_Å": {"N": [2.09, 2.1, 2.17, 2.23]}, "guest_off_its_site_Å": 0.33, "largest_move_of_a_host_atom_Å": 0.51, "the_cell's_moment_μB": 1, "moment_on_the_guest_μB": 0.62, "highest_filled_orbital": {"eV": 3.78, "percent_on_the_guest": 55}, "lowest_empty_orbital": {"eV": 6.21, "percent_on_the_guest": 44}}, "-1": {"nearest_atoms_Å": {"N": [2.05, 2.05, 2.05, 2.06]}, "guest_off_its_site_Å": 0.2, "largest_move_of_a_host_atom_Å": 0.42, "the_cell's_moment_μB": 0, "highest_filled_orbital": {"eV": 3.41, "percent_on_the_guest": 2}, "lowest_empty_orbital": {"eV": 5.99, "percent_on_the_guest": 40}}, "-2": {"nearest_atoms_Å": {"N": [2.08, 2.1, 2.15, 2.23]}, "guest_off_its_site_Å": 0.31, "largest_move_of_a_host_atom_Å": 0.51, "the_cell's_moment_μB": 1, "moment_on_the_guest_μB": 0.62, "highest_filled_orbital": {"eV": 3.56, "percent_on_the_guest": 56}, "lowest_empty_orbital": {"eV": 6.0, "percent_on_the_guest": 44}}}}}, "structure": {"host": {"relaxed_in": "r²SCAN", "relaxed_by": "our DFT code", "cell": {"a": 9.766, "b": 6.092, "c": 7.183, "beta": 132.7}, "sites": [["Al", "2a", 0, 0, 0], ["Al", "2a", 0.0951, 0, 0.6771], ["Al", "2a", 0.5158, 0, 0.004], ["Al", "4b", 0.2637, 0.2519, 0.5113], ["Al", "4b", 0.3422, 0.2447, 0.1726], ["B", "2a", 0.5887, 0, 0.6741], ["N", "2a", 0.3234, 0, 0.0039], ["N", "2a", 0.4203, 0, 0.671], ["N", "2a", 0.7938, 0, 0.9766], ["N", "2a", 0.9055, 0, 0.6749], ["N", "4b", 0.0727, 0.2707, 0.5221], ["N", "4b", 0.1504, 0.2458, 0.1743]], "starting_structure": "an ordered model of a disordered alloy, made by putting other elements into a structure from the Materials Project or the Crystallography Open Database and relaxing it with the learned potential PET-OMat"}, "defect_in_r²SCAN": {"supercell_vectors_Å": [[9.766, 0.0, 0.005], [4.883, -9.137, 0.003], [-0.018, 0.0, -10.558]], "the_16_nearest_atoms_from_the_guest_by_charge_Å": {"+1": [["N", 0.45, 0.0, 2.0], ["N", 0.52, 1.73, -0.96], ["N", 0.52, -1.74, -0.96], ["N", -2.08, 0.0, 0.01], ["N", 2.74, 0.0, 0.03], ["Al", 2.33, 0.0, 1.88], ["Al", 2.42, 1.61, -0.89], ["Al", 2.42, -1.61, -0.89], ["Al", -0.15, 1.58, -2.72], ["Al", -0.15, -1.58, -2.72], ["Al", -0.14, 3.17, 0.03], ["Al", -0.14, -3.17, 0.03], ["Al", -2.61, 0.0, 1.82], ["Al", -0.15, -1.61, 2.78], ["Al", -0.15, 1.6, 2.78], ["Al", -2.67, 1.57, -0.85]], "0": [["N", 0.42, 1.83, -0.91], ["N", 0.42, -1.84, -0.91], ["N", 0.32, 0.0, 2.16], ["N", -2.24, 0.0, 0.09], ["N", 2.62, 0.0, 0.12], ["Al", 2.29, 1.62, -0.81], ["Al", 2.29, -1.62, -0.81], ["Al", 2.17, 0.0, 1.97], ["Al", -0.29, 1.58, -2.62], ["Al", -0.29, -1.59, -2.61], ["Al", -0.28, 3.18, 0.12], ["Al", -0.28, -3.19, 0.12], ["Al", -2.79, 1.54, -0.76], ["Al", -2.79, -1.55, -0.76], ["Al", -0.29, 1.58, 2.86], ["Al", -0.29, -1.59, 2.86]], "-1": [["N", 0.55, 1.74, -0.97], ["N", 0.55, -1.74, -0.97], ["N", -2.06, 0.0, 0.05], ["N", 0.46, 0.0, 2.02], ["N", 2.75, 0.0, 0.02], ["Al", 2.35, 0.0, 1.85], ["Al", 2.46, -1.62, -0.88], ["Al", 2.46, 1.63, -0.88], ["Al", -0.17, -3.13, 0.03], ["Al", -0.17, 3.14, 0.03], ["Al", -0.14, -1.58, -2.71], ["Al", -0.14, 1.58, -2.71], ["Al", -2.63, 0.0, 1.81], ["Al", -0.16, -1.59, 2.78], ["Al", -0.16, 1.59, 2.78], ["Al", -2.76, -1.49, -0.89]]}}}, "notes": {"on all the methods": ["Charges from +1 to −3 were calculated, in a supercell of 96 atoms whose images lie 9.8 Å apart. There, at one mean-value k-point, away from Γ, VASP relaxed 69 defect structures with PBEsol, and then, with r²SCAN, the best at each charge that the defect held. A relaxation stops, often at its first step in the second functional, once it is predicted to gain under 4 meV more in the first or 8 meV in the second (16 after its first step), and that gain is counted. One that runs out of steps may have up to 50 meV left. The size correction (after Kumagai and Oba) uses a static permittivity of 8.9 to 9.6 by axis. Of the structures in PBEsol, 44 began from random distortions, at charges of +1, 0, −1, −2 and −3. Where PBEsol left other forms near the best there, the lowest few were relaxed in r²SCAN too. That stage found no clearly lower state that is counted.", "Only the nearest neighbours are listed, so longer bonds may be left out.", "Every value leaves out spin–orbit coupling, which in r²SCAN hardly changes the host's gap.", "The host was relaxed with its symmetry kept. On a coarser k-mesh that both codes took, VASP's gap with the supercell's PAW files differs from our DFT code's in HSE06 by −0.005 eV (−0.1%), and in DD-RSH-CAM by −0.019 eV (−0.3%).", "DD-RSH-CAM's share of exact exchange comes from the electronic permittivity in r²SCAN, and wasn't made self-consistent. Fitted to the screening in the random-phase approximation on r²SCAN's bands, its inverse range is 1.45 Å⁻¹.", "The search can still miss a lower structure. In 91 settled defects of a random sample, twelve further random starting structures at each charge that they held lowered the least energy at some Fermi level by over 0.1 eV in 11, in r²SCAN's first supercell. The median of those falls was 0.4 eV (17% of the gap), and the largest 1.9 eV. Counting unstable charges too, 27 of 424 states fell by over 0.1 eV. This record's values include no such further random structures.", "To scale any error here, 0.1 eV is 2% of this crystal's gap in HSE06. The tests and other runs of ours that the methods' notes cite mostly used earlier builds of the programs."], "on r²SCAN": ["Aligned by the mean electrostatic potential, HSE06's valence-band top lies 0.65 eV below r²SCAN's, and its conduction-band bottom 0.08 eV above r²SCAN's, whose gap is 4.35 eV with the supercell's settings. Unless it is said below, a deep level stays put while those edges move, so its depth changes by that edge's shift.", "With r²SCAN, VASP also relaxed the states that are stable or nearly so in a larger supercell, of 240 atoms whose images lie 14.4 Å apart, and corrected them likewise. That changed their energies by −0.08 eV at +1, −0.11 eV at 0, −0.02 eV at −1 and +0.35 eV at −2. The results include those changes, while the structures and the relaxation that follows a capture are the first cell's. Any other charge takes the change of the nearest one that was repeated. Counting from the valence-band top, the first cell alone gave (+1/0) at 4.27 eV; (0/−2) at 4.89 eV.", "At a charge of +1, it has 4 N at 2.05 to 2.08 Å, where B had 4 N at 1.63 to 1.71 Å. At a charge of 0, with one unpaired electron and 88% of the atoms' spin on one Zr, it has 4 N at 2.09 to 2.24 Å, where B had 4 N at 1.63 to 1.71 Å, and lies 0.3 Å off the site. At a charge of −1, it has 4 N at 2.06 Å, where B had 4 N at 1.63 to 1.71 Å.", "These energies put the crystal 135 meV per atom above its competing phases of other formulas, so it is taken as level with them, which narrows the chemical potentials' range or fixes them.", "At a charge of 0 the defect can capture a hole from the valence-band top, which frees 4.24 eV. The atoms then move, by 1.7 amu^½ Å in mass-weighted distance, and give 0.82 eV to phonons, so the emission peaks at 3.42 eV. Of that relaxation, 0.24 eV is the correction for the cell's size, mostly for the ions' polarisation beyond it. The motion and its forces are only those within the cell. By the forces that set off that motion, the phonons' mean energy is 80 meV, and so the Huang–Rhys factor is 10. That makes the band 0.60 eV wide at half its height in the cold, and 0.63 eV at 300 K. The two states' parabolas cross 3.6 eV up, which is the classical barrier to capture without light. Any error in HSE06's gap passes into these energies. Stiff modes rule the phonons' mean energy, so the Huang–Rhys factor is a lower bound. This isn't the light of a transition within Zr's own d or f shells, which wasn't calculated. In our tests of an earlier version of this method in GaN, emission peaks were 0.15 to 0.9 eV too low, or 4 to 26% of its gap.", "Where Zr has a partly filled d or f shell, its levels are less sure, since r²SCAN misplaces such a shell.", "N₂ is taken as no richer than at 1000 K and 1 bar, and all else is at 0 K. With the Fermi level less than 3.79 eV above the valence-band top its energy is below zero, so it would form until it had pushed the Fermi level back. No growth is in equilibrium with so unstable a crystal. ", "The supercell's shape and volume were held, and the strain around this Zr reaches its images, so the formation energies may be too high or too low.", "At a charge of −2 and −3, where it isn't stable, the last carriers may be the band's own, which only so small a cell holds near the defect. The level (0/−1) lies inside r²SCAN's own conduction band, and would leave the gap if it moved with that edge to HSE06's. The level (0/−1) lies so near the conduction-band bottom that the charge −1 may not be stable. By this method, the last electron at a charge of −1 is bound hardly more deeply, if at all, than one that traps itself in the perfect crystal, which gains perhaps 0.32 eV with its self-interaction avoided. So it may belong or pass to the host, and that charge may not be stable. HSE06 often makes so wide a gap too narrow, by a few tenths of an eV or, in the widest, by over 2 eV, so levels may lie further from one edge or both than is given, and one just inside the true gap may be missed. The edges' error also passes into the formation energies of charged states, and of those with a shallow or localised carrier.", "The chemical potentials rest on energies at 0 K in r²SCAN, by our DFT code, of the elements, the host and any competing phases, each relaxed within its symmetry and searched for lower magnetic states in small cells. Those phases were picked from lists of known and predicted crystals by earlier calculations and learned potentials' estimates, so one may have been missed. Unmeasured cells that seem to be only the host with a little of the guest weren't counted.", "The formation energy depends only on the difference between the two chemical potentials, and other pairs may give the same."], "on HSE06": ["Our DFT code then relaxed the perfect cell and six of the defect's structures in HSE06, on the same lattice. The perfect cell's atoms moved by up to 0.01 Å, which gained 0.01 eV, and the defect's structures were given the same moves beforehand. The valence-band top and the gap of 5.04 eV are HSE06's by our DFT code for the crystal's own cell, whose atoms were relaxed likewise, but on a k-mesh and with its symmetry kept. That narrowed the gap by 0.04 eV.", "At each structure's end our DFT code searched for a lower electronic state, with the net spin free. The atoms were held in that search, so it can miss a state that is lower only once they have moved. For the states that count it found none more than 0.03 eV lower.", "With r²SCAN, VASP also relaxed the states that are stable or nearly so in a larger supercell, of 240 atoms whose images lie 14.4 Å apart, and corrected them likewise. That changed their energies by −0.08 eV at +1, −0.11 eV at 0, −0.02 eV at −1 and +0.35 eV at −2. HSE06 wasn't run in that cell, and its energies at those charges are given the same changes. Any other charge takes the change of the nearest one that was repeated.", "As the Fermi level rises through the gap, the defect's charge goes from +1 to 0, then −1, then −2. (+1/0) lies 4.08 eV above the valence-band top and 0.97 eV below the conduction-band bottom. (0/−1) lies 4.93 eV above the valence-band top and 0.12 eV below the conduction-band bottom. (−1/−2) lies 4.99 eV above the valence-band top and 0.05 eV below the conduction-band bottom.", "Counting from the valence-band top, the study from r²SCAN's energies, in HSE06's gap of 5.08 eV on r²SCAN's structure, has (+1/0) at 4.24 eV; (0/−1) at 5.04 eV.", "At a charge of +1, it has 4 N at 2.06 Å, where B had 4 N at 1.63 to 1.71 Å. At a charge of 0, with one unpaired electron and 60% of the atoms' spin on one Zr, it has 4 N at 2.09 to 2.23 Å, where B had 4 N at 1.63 to 1.71 Å, and lies 0.3 Å off the site. At a charge of −1, it has 4 N at 2.05 Å, where B had 4 N at 1.63 to 1.71 Å. At a charge of −2, with one unpaired electron and 60% of the atoms' spin on one Zr, it has 4 N at 2.08 to 2.23 Å, where B had 4 N at 1.63 to 1.71 Å, and lies 0.3 Å off the site.", "The defect's own relaxation in HSE06 gained 0.01 eV at +1, 0.01 eV at 0, 0.01 eV at −1, 0.02 eV at −2 and 0.03 eV at −3.", "At a charge of 0 the defect can capture a hole from the valence-band top, which frees 4.08 eV. The atoms then move, by 1.6 amu^½ Å in mass-weighted distance, and give 0.78 eV to phonons, so the emission peaks at 3.30 eV. Of that relaxation, 0.24 eV is the correction for the cell's size, mostly for the ions' polarisation beyond it. The motion and its forces are only those within the cell. By the forces that set off that motion, the phonons' mean energy is 81 meV, and so the Huang–Rhys factor is 9.7. That makes the band 0.59 eV wide at half its height in the cold, and 0.62 eV at 300 K. The two states' parabolas cross 3.5 eV up, which is the classical barrier to capture without light. Any error in HSE06's gap passes into these energies. Stiff modes rule the phonons' mean energy, so the Huang–Rhys factor is a lower bound. This isn't the light of a transition within Zr's own d or f shells, which wasn't calculated. This hybrid's light, as it's calculated here, wasn't checked against measurement.", "Where Zr has a partly filled d or f shell, its levels are less sure, since its starting structures and spins come from semilocal functionals, and a hybrid too can misplace such a shell. That near the conduction-band bottom, and at so high a charge, (−1/−2) may not lie in the gap at all, given the error of the correction for the cell's size.", "The charge −1 is stable by only 0.03 eV, which is within this method's error, so it may not be stable at all. In the study in r²SCAN, the last electron at a charge of −1 and −2 is bound hardly more deeply, if at all, than one that traps itself in the perfect crystal, which gains perhaps 0.32 eV with its self-interaction avoided. So it may belong or pass to the host, and those charges may not be stable. HSE06 often makes so wide a gap too narrow, by a few tenths of an eV or, in the widest, by over 2 eV, so levels may lie further from one edge or both than is given, and one just inside the true gap may be missed."], "on DD-RSH-CAM": ["Our DFT code then relaxed the perfect cell and six of the defect's structures in DD-RSH-CAM, on the same lattice. The perfect cell's atoms hardly moved. The valence-band top and the gap of 5.89 eV are DD-RSH-CAM's by our DFT code for the crystal's own cell, whose atoms were relaxed likewise, but on a k-mesh and with its symmetry kept. That hardly changed the gap. DD-RSH-CAM's share of exact exchange falls from 100% at short range to 23% at long range, which is the inverse of the crystal's electronic permittivity, and is half way between at 0.3 Å.", "At each structure's end our DFT code searched for a lower electronic state, with the net spin free. The atoms were held in that search, so it can miss a state that is lower only once they have moved. For the states that count it found none more than 0.03 eV lower.", "With r²SCAN, VASP also relaxed the states that are stable or nearly so in a larger supercell, of 240 atoms whose images lie 14.4 Å apart, and corrected them likewise. That changed their energies by −0.08 eV at +1, −0.11 eV at 0, −0.02 eV at −1 and +0.35 eV at −2. DD-RSH-CAM wasn't run in that cell, and its energies at those charges are given the same changes. Any other charge takes the change of the nearest one that was repeated.", "As the Fermi level rises through the gap, the defect's charge goes from +1 to 0, then −1, then −2. (+1/0) lies 4.65 eV above the valence-band top and 1.25 eV below the conduction-band bottom. (0/−1) lies 5.56 eV above the valence-band top and 0.33 eV below the conduction-band bottom. (−1/−2) lies 5.57 eV above the valence-band top and 0.33 eV below the conduction-band bottom.", "Counting from the valence-band top, the study from r²SCAN's energies, in HSE06's gap of 5.1 eV, has (+1/0) at 4.24 eV; (0/−1) at 5.04 eV. That puts (+1/0) 0.85 eV and (0/−1) 0.05 eV below HSE06's conduction-band bottom.", "At a charge of +1, it has 4 N at 2.06 Å, where B had 4 N at 1.63 to 1.71 Å. At a charge of 0, with one unpaired electron and 61% of the atoms' spin on one Zr, it has 4 N at 2.09 to 2.23 Å, where B had 4 N at 1.63 to 1.71 Å, and lies 0.3 Å off the site. At a charge of −1, it has 4 N at 2.05 Å, where B had 4 N at 1.63 to 1.71 Å. At a charge of −2, with one unpaired electron and 62% of the atoms' spin on one Zr, it has 4 N at 2.08 to 2.23 Å, where B had 4 N at 1.63 to 1.71 Å, and lies 0.3 Å off the site.", "The defect's own relaxation in DD-RSH-CAM gained 0.01 eV at +1, 0.01 eV at 0, 0.02 eV at −1, 0.02 eV at −2 and 0.04 eV at −3.", "At a charge of 0 the defect can capture a hole from the valence-band top, which frees 4.65 eV. The atoms then move, by 1.6 amu^½ Å in mass-weighted distance, and give 0.83 eV to phonons, so the emission peaks at 3.82 eV. Of that relaxation, 0.24 eV is the correction for the cell's size, mostly for the ions' polarisation beyond it. The motion and its forces are only those within the cell. By the forces that set off that motion, the phonons' mean energy is 82 meV, and so the Huang–Rhys factor is 10. That makes the band 0.61 eV wide at half its height in the cold, and 0.64 eV at 300 K. The two states' parabolas cross 4.4 eV up, which is the classical barrier to capture without light. Any error in DD-RSH-CAM's gap passes into these energies. Stiff modes rule the phonons' mean energy, so the Huang–Rhys factor is a lower bound. This isn't the light of a transition within Zr's own d or f shells, which wasn't calculated. This hybrid's light, as it's calculated here, wasn't checked against measurement.", "Where Zr has a partly filled d or f shell, its levels are less sure, since its starting structures and spins come from semilocal functionals, and a hybrid too can misplace such a shell.", "The charge −1 is stable by only 0.01 eV, which is within this method's error, so it may not be stable at all. In the study in r²SCAN, the last electron at a charge of −1 and −2 is bound hardly more deeply, if at all, than one that traps itself in the perfect crystal, which gains perhaps 0.32 eV with its self-interaction avoided. So it may belong or pass to the host, and those charges may not be stable."]}, "run_times": ["HSE06 single point, with a search for lower states, in our DFT code, 2 runs (96 atoms): 156 to 399 s each on 8 vCPUs (AMD EPYC, Intel Xeon).", "HSE06 relaxation, with a search for lower states, in our DFT code, 7 runs (96 atoms): 151 to 1,980 s each on 8 vCPUs (AMD EPYC, Intel Xeon).", "HSE06 band edges of the host in our DFT code (16 atoms): 18 s on 16 vCPUs (AMD EPYC).", "HSE06 relaxation of the host's own cell in our DFT code (16 atoms): 50 s on 8 vCPUs (AMD EPYC).", "HSE06 band edges of the host in our DFT code (16 atoms): 128 s on 8 vCPUs (Intel Xeon).", "DD-RSH-CAM single point, with a search for lower states, in our DFT code, 2 runs (96 atoms): 243 to 512 s each on 8 vCPUs (AMD EPYC, Intel Xeon).", "DD-RSH-CAM relaxation, with a search for lower states, in our DFT code, 7 runs (96 atoms): 151 to 2,965 s each on 8 vCPUs (AMD EPYC, Intel Xeon).", "DD-RSH-CAM band edges of the host in our DFT code (16 atoms): 27 s on 16 vCPUs (AMD EPYC).", "DD-RSH-CAM relaxation of the host's own cell in our DFT code (16 atoms): 93 s on 8 vCPUs (AMD EPYC).", "DD-RSH-CAM band edges of the host in our DFT code (16 atoms): 83 s on 8 vCPUs (AMD EPYC).", "HSE06 single point of a reference in our DFT code, 2 runs (2 to 12 atoms): 19 to 71 s each on 8 vCPUs (AMD EPYC, Intel Xeon).", "r²SCAN single point, with a search for lower states, in our DFT code, 4 runs (96 atoms): 30 to 317 s each on 8 vCPUs (AMD EPYC, Intel Xeon).", "r²SCAN single point of a reference in our DFT code, 2 runs (2 to 12 atoms): 3 to 12 s each on 8 vCPUs (AMD EPYC, Intel Xeon).", "G₀W₀ of the host in our DFT code (16 atoms): 20 s on 16 vCPUs (AMD EPYC).", "G₀W₀ of a doped supercell in our DFT code (96 atoms): 87 s on 16 vCPUs (AMD EPYC)."]}